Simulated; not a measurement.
{"formula": "In2Si2O7", "space_group": "C2/m", "property": "point defect", "of": {"defect": "interstitial Si"}, "method": {"name": "r²SCAN supercell at one k-point, searched from several starting structures in PBEsol, relaxed in VASP, given its energies by single points in our DFT code, corrected for its size, and set against HSE06's band edges", "program": "VASP 6.6.1 for the supercells' structures, with our DFT code for their energies, our DFT code for the band edges and the permittivity, and pydefect 0.10.1 for the correction", "known_error": "This sort of defect wasn't checked systematically, but donors' levels deeper than 0.1 eV were 0.4 eV from measured ones on average, and anion vacancies' 0.6 eV; formation energies were 0.5 eV off for Schottky and Frenkel pairs, nearly all in halides, and a like calculation of neutral oxygen vacancies was 0.8 eV off. All those tests but the oxygen vacancies' had VASP's energies for the supercells, and not our DFT code's. The cells weren't relaxed again in our DFT code, which would usually change the energies only slightly. A capture's relaxation and emission peak are more sensitive to that."}, "notes": ["Charges from +4 to 0 were calculated, in a supercell of 88 atoms whose images lie 10.3 Å apart. There, at one mean-value k-point, away from Γ, VASP relaxed 19 defect structures with PBEsol, and then, with r²SCAN, the best at each charge that the defect held. A relaxation stops, often at its first step in the second functional, once it is predicted to gain under 4 meV more in the first or 8 meV in the second, and that gain is counted. One that runs out of steps may have up to 50 meV left. The size correction (after Kumagai and Oba) uses a static permittivity of 7.6 to 10.3 by axis.", "The remaining notes are on the crystal's structure and ground state.", "The gap in r²SCAN is typically 20 to 30% too narrow, by our tests."], "caution": "Some of these results are doubtful; see the notes after them.", "values": {"host_band_gap_eV": 4.71, "stable_charges": null, "transition_levels": [{"charges": "+4/+2", "above_valence_band_eV": 2.73, "below_conduction_band_eV": 1.99}, {"charges": "+2/0", "above_valence_band_eV": null, "below_conduction_band_eV": null}], "formation_energy_with_fermi_level_at_valence_band_top_eV": {"+4": -6.46, "+3": -3.34, "+2": -1.01, "+1": null, "0": 6.82}, "formation_energy_with_fermi_level_in_mid_gap_eV": 2.96, "growth_for_these_energies": {"favours_the_defect": "most", "chemical_potentials_from_elements_at_0_K_eV": {"Si": -2.74}, "in_equilibrium_with": ["elemental In", "solid SiO₂ from the Materials Project"]}, "opposite_growth": {"chemical_potentials_from_elements_at_0_K_eV": {"Si": -6.98}, "in_equilibrium_with": ["O₂ gas at 1000 K and 1 bar", "solid In₂O₃ from the Materials Project"], "adds_to_formation_energy_eV": 4.25}, "capture_of_a_carrier": {"charge_before": 3, "captures": "electron", "zero_phonon_line_eV": 2.39, "relaxation_energy_eV": 1.57, "mean_phonon_energy_meV": 18, "huang_rhys_factor": 89.8, "classical_barrier_to_nonradiative_capture_eV": 0.11, "emission_peak_if_radiative_eV": 0.81, "emission_width_at_300_K_eV": 0.68}}, "structure": {"cell": {"a": 6.65, "b": 8.634, "c": 4.711, "beta": 102.82}, "sites": [["In", "4g", 0, 0.3078, 0], ["Si", "4i", 0.2201, 0, 0.4101], ["O", "2c", 0, 0, 0.5], ["O", "4i", 0.3897, 0, 0.7171], ["O", "8j", 0.2348, 0.1557, 0.2186]], "relaxed_in": "r²SCAN", "starting_structure": "a measured one from the Crystallography Open Database"}, "ground_state": {"method": "r²SCAN", "program": "our DFT code", "energy_above_hull_meV_per_atom": 0, "magnetic_order": "none"}, "notes_on_the_results": {"notes": ["Aligned by the mean electrostatic potential, HSE06's valence-band top lies 0.79 eV below r²SCAN's, and its conduction-band bottom 0.29 eV above r²SCAN's, whose gap is 3.64 eV with the supercell's settings. Unless it is said below, a deep level stays put while those edges move, so its depth changes by that edge's shift.", "The formation energies and levels are from single points in our DFT code with r²SCAN, at the same k-point, on the structures that VASP relaxed: the perfect cell's and the defect's at charges of +4, +3, +2, +1 and 0. The elements' energies are our DFT code's too, as the chemical potentials are. The structures, the spins, the orbitals that decide which states count and the relaxation that follows a capture are VASP's. So are r²SCAN's own gap and band edges above.", "The level (+4/+2) takes more than one electron at once (negative U), and there the charge +3 lies 0.40 eV higher.", "At a charge of +2, it has 3 O at 1.72 to 1.76 Å, and 2 O atoms have moved 0.7 to 0.8 Å off their sites. At a charge of +4, it has 5 O at 1.68 to 1.87 Å, and one In atom has moved 1.4 Å away from it. At a charge of 0, it has 2 O at 1.79 Å.", "From its element at 0 K, whatever else that would form, it costs 2.74 eV less.", "At a charge of +3 the defect can capture an electron from the conduction-band bottom, which frees 2.39 eV. The atoms then move, by 17.8 amu^½ Å in mass-weighted distance, and give 1.57 eV to phonons, so the emission peaks at 0.81 eV. Of that relaxation, 0.29 eV is the correction for the cell's size, mostly for the ions' polarisation beyond it. The motion and its forces are only those within the cell. By the forces that set off that motion, the phonons' mean energy is 18 meV, and so the Huang–Rhys factor is 90. That makes the band 0.39 eV wide at half its height in the cold, and 0.68 eV at 300 K. The two states' parabolas cross 0.11 eV up, which is the classical barrier to capture without light. Any error in HSE06's gap passes into these energies. This capture is at the level (+3/+2), 2.33 eV above the valence-band top and 2.39 eV below the conduction-band bottom. That isn't among the levels above, since the state at a charge of +3 misses being stable by 0.40 eV where it comes nearest. In that state, with one unpaired electron and 42% of the atoms' spin on one In, it has 5 O at 1.68 to 1.89 Å, and one In atom has moved 1.6 Å away from it. Stiff modes rule the phonons' mean energy, so the Huang–Rhys factor is a lower bound. In our tests in GaN, this method's emission peaks were 0.15 to 0.9 eV too low.", "No run was made at a negative charge, since the search stops where PBEsol shows no level of the defect's own for more electrons, so such a state isn't ruled out.", "O₂ is taken as no richer than at 1000 K and 1 bar, and all else is at 0 K. With the Fermi level near enough to the valence-band top its energy is below zero, so it would form until it had pushed the Fermi level back.", "The size correction reaches 3.9 eV, so the energy at a charge of +4 and +3 is less sure. Each charge's spin was chosen in PBEsol, at a k-point that splits degenerate levels, so a higher one may be the true one. Only its likeliest places were calculated, so a lower one may have been missed. Only the nearest neighbours are listed, so longer bonds may be left out. HSE06 often makes so wide a gap too narrow, by a few tenths of an eV or, in the widest, by over 2 eV, so levels may lie further from one edge or both than is given, and one just inside the true gap may be missed. The edges' error also passes into the formation energies of charged states, and of those with a shallow or localised carrier.", "At some charges this defect may be lower with a carrier that traps itself beside it, since such a trap wasn't sought at every charge. So the values that this is likeliest to change aren't given, and the others are for the structures that were found."]}, "run_times": {"this_property": ["Our DFT code, r²SCAN single point, 7 runs: from 7 s (11 atoms, 80 k-points) to 89 s (89 atoms, 1 k-point, spin-polarised, charged cell) on 4 vCPUs, summing to 4.1 min.", "Our DFT code, HSE06 single point with band energies (11 atoms, 48 k-points, bands at 3 k-points): 27 s on 16 vCPUs (AMD EPYC).", "Our DFT code, r²SCAN single point with band energies (11 atoms, 144 k-points, bands at 4 k-points): 11 s on 4 vCPUs (AMD EPYC).", "Our DFT code, r²SCAN DFPT Γ-point phonons, permittivity and Born charges with their ground state (11 atoms, 80 k-points, further k-points of its own for the field's response): 21 s on 16 vCPUs (AMD EPYC).", "pydefect, finite-size charge corrections, 20 runs: 2 to 3 s each on 4 vCPUs, summing to 49 s.", "Its runs, timed or not, include those on the perfect crystal, and any on an element, but not those behind its hull of competing phases."]}}